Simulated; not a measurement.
{"formula": "Zr3O", "space_group": "R32", "property": "lattice thermal conductivity", "of": {"temperature_K": 300}, "method": {"name": "the phonons' Boltzmann equation with three-phonon, four-phonon and isotope scattering but none by electrons, and wave-like tunnelling between branches, on forces from r²SCAN", "program": "The DFT code, phono3py 4.13 and FourPhonon 1.3, with our own scripts for the force constants", "known_error": "In our test on six metals, against the lattice's part in published calculations that have the electrons' scattering, three came within 15% and three were about 2 to 4 times too high, and four carbides and nitrides that we checked for their high values were 4 to 9 times too high."}, "notes": ["The conductivity is a mean over directions, for the perfect lattice as it is at 0 K, whether or not that survives to this temperature.", "The force constants were fitted to the forces in 86 randomly displaced supercells, without the long-range forces of Born charges, which need a gap.", "In r²SCAN the crystal has no gap, or one of under 0.1 eV. Heat that electrons carry, which is most of a good metal's, is left out, and so is their scattering of phonons. In our test, InAs, InSb and black phosphorus, whose calculated gaps are under 0.1 eV, came within 13% of their measured conductivities. Cu, TiC and θ-TaN came within 15% of the lattice's part in published calculations that have that scattering, but W was 4 times as high. Al was about 2 to 3.5 times as high as published even without it. TiN, HfN, TaC and NbC, which were checked for their high values, were 4 to 9 times as high as published lattice parts.", "The strongest bonds set the cubic forces' share, which says little of a loosely held atom.", "The carriers' medians are weighted by the heat that each mode carries, and that of the free path needn't be the product of the other two. These medians follow whichever modes still carry the heat, so more scattering can raise them.", "Branches are counted from the lowest at each wavevector.", "The phonons' mesh has 441 wavevectors, and a listed mode's share of the heat is that of all its equivalent wavevectors together. The modes nearest Γ also stand for the longer waves that the mesh misses, so their shares, and those of the lowest frequencies, depend on the mesh.", "Tunnelling between branches is in the conductivity, and is left out of the shares of the heat and of the medians. Tunnelling isn't calculated again for any figure in grains, with one isotope or without four-phonon scattering.", "The grains' walls are taken to scatter every phonon.", "The heat capacity and the diffusivity too are the vibrations' alone.", "The supercells' electrons are smeared by 0.2 eV, which weakens any anomaly that comes from the Fermi surface.", "Wavevectors q are in the reciprocal axes of the conventional cell."], "caution": "Some of these results are doubtful; see the notes after them.", "values": {"conductivity_W_per_m_K": 11, "conductivity_by_axis_W_per_m_K": {"a": 10, "b": 10, "c": 12}, "isotopically_pure_conductivity_W_per_m_K": 12, "conductivity_in_100_nm_grains_W_per_m_K": 6.9, "lattice_thermal_diffusivity_mm2_per_s": 5.4, "isochoric_heat_capacity_MJ_per_m3_K": 2.05, "heat_carriers": {"median_free_path_nm": 44, "median_speed_km_per_s": 2.9, "median_lifetime_ps": 17, "percent_of_heat_capacity_that_carries_half_the_heat": 2.0}, "frequency_below_which_heat_is_carried_cm-1": {"50%": 80, "90%": 143}, "percent_of_heat_by_frequency_cm-1": {"0 to 40": 18, "40 to 60": 17, "60 to 80": 14, "80 to 100": 21, "100 to 120": 10, "120 to 140": 8, "140 to 160": 7, "160 to 180": 3, "over 180": 2}, "percent_of_heat_by_branch": {"1": 17, "2": 21, "3": 21, "4": 6, "5": 11, "6": 3, "7 to 48": 22}, "modes_that_carry_the_most_heat": [{"branch": 2, "at": "q = (1/7, 0, 0)", "equivalent_wavevectors": 6, "frequency_cm-1": 33, "speed_km_per_s": 3.3, "lifetime_ps": 61, "percent_of_heat": 2.8}, {"branch": 3, "at": "q = (1/7, 0, 0)", "equivalent_wavevectors": 6, "frequency_cm-1": 53, "speed_km_per_s": 5.1, "lifetime_ps": 25, "percent_of_heat": 2.6}, {"branch": 3, "at": "q = (0, 0, 1/3)", "equivalent_wavevectors": 2, "frequency_cm-1": 21, "speed_km_per_s": 5.9, "lifetime_ps": 190, "percent_of_heat": 2.5}, {"branch": 3, "at": "q = (0, 1/7, 1/3)", "equivalent_wavevectors": 6, "frequency_cm-1": 59, "speed_km_per_s": 5.3, "lifetime_ps": 24, "percent_of_heat": 2.4}, {"branch": 3, "at": "q = (1/7, 0, 1/3)", "equivalent_wavevectors": 6, "frequency_cm-1": 56, "speed_km_per_s": 5.0, "lifetime_ps": 24, "percent_of_heat": 2.1}, {"branch": 2, "at": "q = (1/7, 0, 1/3)", "equivalent_wavevectors": 6, "frequency_cm-1": 35, "speed_km_per_s": 3.4, "lifetime_ps": 51, "percent_of_heat": 2.0}, {"branch": 3, "at": "q = (1/7, 0, 2/3)", "equivalent_wavevectors": 6, "frequency_cm-1": 66, "speed_km_per_s": 5.1, "lifetime_ps": 23, "percent_of_heat": 1.6}, {"branch": 3, "at": "q = (0, 1/7, 2/3)", "equivalent_wavevectors": 6, "frequency_cm-1": 70, "speed_km_per_s": 5.2, "lifetime_ps": 21, "percent_of_heat": 1.6}], "heat_capacity_weighted_anharmonic_linewidth_percent_of_frequency": 0.48, "cubic_forces_at_classical_thermal_displacements_percent_of_harmonic": 14, "four_phonon_percent_of_heat_carrying_phonons_scattering": 3, "tunnelling_percent_of_conductivity": 2}, "structure": {"cell": {"a": 5.653, "c": 31.166}, "sites": [["Zr", "9d", 0.3401, 0, 0], ["Zr", "9e", 0.3425, 0, 0.5], ["Zr", "18f", 0.0011, 0.6593, 0.0836], ["O", "6c", 0, 0, 0.2085], ["O", "6c", 0, 0, 0.3748]], "relaxed_in": "r²SCAN", "starting_structure": "a calculated one from the Materials Project"}, "ground_state": {"method": "r²SCAN", "program": "dft", "energy_above_hull_meV_per_atom": 0, "magnetic_order": "none"}, "notes_on_the_results": {"notes": ["Its phonons live so long that scattering by electrons, which is left out, may well dominate. So the conductivity may be several times too high, and fall too fast with temperature.", "The conductivity would be 3% higher without four-phonon scattering, and unchanged in the relaxation-time approximation.", "Our own correction for the longest sound waves, which phono3py's mesh samples poorly, gives 7% of the conductivity.", "A separate calculation of its harmonic spectrum, by frozen waves, found no imaginary mode at its own wavevectors."]}, "run_times": {"this_property": ["Drawing of randomly displaced supercells: 2 s on 4 vCPUs (Intel Xeon).", "r²SCAN single point, 90 runs: from 22 s (48 atoms, 20 k-points) to 2.5 min (80 atoms, 48 k-points) on 16 vCPUs (AMD EPYC), summing to 74 min.", "phono3py and FourPhonon, phonon Boltzmann transport with three-phonon scattering and randomly sampled four-phonon processes, after a fit of force constants to given forces (16 atoms, 441 three-phonon q-points): 3.1 min on 16 vCPUs (AMD EPYC).", "Together these used 21 vCPU-hours."]}}